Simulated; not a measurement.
{"material": "Im-3m Ta(110) on P6/mmm AlB₂(10-12)", "family": "joints between two conductors", "design": {"substrate": "AlB2", "film": "Ta", "fit": 1}, "method": "One abrupt interface between two stoichiometric slabs in vacuum, at 0 K, with the film strained to the substrate. Indices are on the axes of each space group's standard setting. Each crystal was relaxed beforehand in r²SCAN+rVV10 in VASP. The learned potential PET-MAD ranked its faces and endings, and with D3 chose the arrangement, and but for magnetic metals and some other magnets set the film's thinning and inner displacements and each slab's far face, which DFT holds as they are. r²SCAN+rVV10 in our DFT code (PAW, 480 eV, dipole correction) relaxed up to 6 Å on each side of the interface, and the same atoms of each slab alone, for up to three pairs of endings. The values are those of the pair with the highest work of separation less the cost of its two cuts, which is the potential's less what the bare slabs gain in DFT.", "check_against_measurements": {"summary": "The works were compared with published values for 30 pairs. The 6 pairs of solid elements, whose values rest on estimated surface energies, were 0.27 J/m² off (root mean square), but the 24 of a metal on a carbide, nitride or boride, mostly measured as liquid drops and then raised by 28% (the median by which the solid metals' calculated surface energies exceed their liquids' measured surface tensions), were 1.3 J/m² too high on average, and their differences hardly beat predicting none (1.15 against 1.26 J/m²). The work functions of 41 faces, nearly all of elements, were 0.31 eV off, and 0.11 eV too low on average. Works between other compounds, and the distance, are unchecked. About a fifth of the library was added after this comparison: most of its magnets, ordered alloys and semimetals, every crystal of over 24 atoms, and those with Pr, Nd or a noble gas.", "properties": {"work of separation": {"bar": "missed, with an error in a change of 1.18 J/m², against a bar of 0.45 and 1.44 for predicting no change", "least_change_taken_as_resolved": "1.45 J/m²"}, "contact potential": {"bar": "missed, with an error in a change of 0.41 eV, against a bar of 0.30 and 0.82 for predicting no change", "least_change_taken_as_resolved": "0.45 eV"}}}, "warnings": ["Nothing tests how far the two crystals would react in time, or whether this interface could be grown. Other faces, endings or oxygen contents can give very different values."], "substrate": {"formula": "AlB2", "space_group": "P6/mmm", "lattice_lengths_A": [2.988, 2.988, 3.265], "face": "(10-12)", "cells_in_the_ending": 1, "outer_planes_before_relaxing": "B, B at 0.5 Å, Al at 0.9 Å, B at 1.4 Å", "on_the_relaxed_bare_face": "each element's outermost atom lies at a depth of 0.0 Å for B and 0.4 Å for Al", "bare_work_function_eV": 4.98}, "film": {"formula": "Ta", "space_group": "Im-3m", "lattice_lengths_A": [3.294, 3.294, 3.294], "face": "(110)", "cells_in_the_ending": 1, "outer_planes_before_relaxing": "Ta, Ta at 2.3 Å", "note": "The lattice lengths are the unstrained crystal's, and the bare levels the strained film's.", "bare_work_function_eV": 4.99}, "fit": "12 cells of Ta(110) on 5 of AlB₂(10-12), with [1-11] along [14-5-3], in 91.4 Å² and 180 atoms; the film is strained by +0.0% and −0.7% in the plane and +0.4% along its normal", "values": {"work_of_separation_J_per_m2": 4.65, "shortest_distance_across_A": 2.22, "contact_potential_eV": 0.01}, "standard_errors": {}, "definitions": {"work_of_separation_J_per_m2": "The energy to part the interface into two relaxed slabs, with the film still strained.", "shortest_distance_across_A": "The shortest distance between an atom of the substrate and one of the film.", "contact_potential_eV": "The film's work function less the substrate's, on the bare faces that join."}, "search": ["the learned potential PET-MAD, with D3's dispersion, relaxed 32 placings of 2 pairs of endings, and has a work of separation of 5.14 J/m² for this one", "AlB₂ ends, before relaxing and in one cell of its face, in B, B at 0.5 Å, Al at 0.9 Å, B at 1.4 Å"], "other_endings": ["in the same DFT with AlB₂ ending in Al, B at 0.5 Å, B at 0.9 Å, Al at 1.4 Å, which ranks 0.73 J/m² behind: contact potential +1.13 eV and work of separation 4.08 J/m², with a bare work function of 3.86 eV for AlB₂ and Ta–B nearest across (its joined cell's furthest atom, of Al, moved 1.31 Å; less sure, for a rearranged joined cell, a rearranged bare slab and the start of a reaction or of mixing)"], "bonding": "shortest distance across 2.22 Å (Ta–B, the film's atom first); contacts within 1.17 times their covalent radii and 0.7 Å of both atoms' shortest: Ta–B 38.3 per nm² at 2.22–2.95 Å, Ta–Al 14.2 per nm² at 2.62–2.98 Å", "structure": {"cell_A": [[-5.977, 6.119, 0.0], [-8.965, -6.119, 0.0], [0.0, 0.0, 34.56]], "symbols": "Al B B Al B B Al B B Al B B Al B B Al B B Al B B Al B B Al B B Al B B Al B B Al B B Al B B Al B B Al B B Al B B Al B B Al B B Al B B Al B B Al B B Al B B Al B B Al B B Al B B Al B B Al B B Al B B Al B B Al B B Al B B Al B B Al B B Al B B Al B B Al B B Al B B Al B B Al B B Al B B Ta Ta Ta Ta Ta Ta Ta Ta Ta Ta Ta Ta Ta Ta Ta Ta Ta Ta Ta Ta Ta Ta Ta Ta Ta Ta Ta Ta Ta Ta Ta Ta Ta Ta Ta Ta Ta Ta Ta Ta Ta Ta Ta Ta Ta Ta Ta Ta Ta Ta Ta Ta Ta Ta Ta Ta Ta Ta Ta Ta", "substrate_atoms": 120, "positions_from_the_learned_potential_A": [[-8.97, 0.74, 6.72], [-2.99, -1.53, 7.36], [-4.49, -0.8, 7.66], [-10.47, 3.05, 7.84], [-10.46, 0.74, 8.54], [-11.95, 1.44, 9.01], [-2.99, -0.91, 9.49], [-8.96, 2.88, 9.96], [-4.48, -2.52, 10.42], [-10.46, 1.3, 10.84], [-4.48, -1.03, 11.3], [-5.98, -0.31, 11.77], [-8.96, 3.48, 12.23], [-8.97, 1.16, 12.67], [-10.46, 1.88, 13.14], [-4.48, -0.47, 13.64], [-4.49, -2.78, 14.06], [-5.97, -2.01, 14.5], [-8.96, 1.73, 14.97], [-3.02, -0.7, 15.62], [-10.46, 0.17, 15.81], [-4.66, -2.26, 16.31], [-10.43, 1.56, 16.75], [-6.06, -3.83, 17.18], [-5.98, 0.74, 6.72], [-5.98, 4.58, 7.36], [-1.5, -0.8, 7.66], [-7.48, 3.05, 7.84], [-7.47, 0.74, 8.54], [-8.96, 1.44, 9.01], [-5.98, 5.21, 9.49], [-5.98, 2.88, 9.96], [-7.47, 3.6, 10.42], [-7.47, 1.3, 10.84], [-7.47, 5.09, 11.3], [-2.99, -0.31, 11.77], [-5.98, 3.48, 12.23], [-5.98, 1.13, 12.71], [-7.48, 1.85, 13.18], [-1.5, -0.48, 13.61], [-7.48, 3.33, 14.03], [-3.0, -2.03, 14.47], [-5.94, 1.69, 15.01], [-6.02, 5.46, 15.51], [-7.46, 0.11, 16.03], [-7.47, 3.87, 16.21], [-7.36, 1.66, 16.79], [-8.93, 2.45, 17.15], [-2.99, 0.74, 6.72], [-11.96, -1.53, 7.36], [-13.45, -0.8, 7.66], [-4.49, 3.05, 7.84], [-4.48, 0.74, 8.54], [-5.98, 1.44, 9.01], [-11.95, -0.91, 9.49], [-2.99, 2.88, 9.96], [-4.48, 3.6, 10.42], [-4.49, 1.3, 10.84], [-13.45, -1.03, 11.3], [-5.98, 5.81, 11.77], [-11.95, -2.64, 12.23], [-2.98, 1.12, 12.73], [-4.49, 1.84, 13.2], [-13.46, -0.44, 13.57], [-4.48, 3.36, 13.99], [-5.99, 4.09, 14.44], [-2.99, 1.62, 14.95], [-11.94, -0.56, 15.33], [-4.48, 0.06, 16.18], [-4.36, 3.96, 16.13], [-4.38, 1.75, 16.69], [-5.83, 2.59, 17.09], [-8.97, -5.38, 6.72], [-8.97, -1.53, 7.36], [-10.46, -0.8, 7.66], [-10.47, -3.07, 7.84], [-1.49, 0.74, 8.54], [-2.99, 1.44, 9.01], [-8.97, -0.91, 9.49], [-8.96, -3.24, 9.96], [-10.46, -2.52, 10.42], [-1.5, 1.3, 10.84], [-10.46, -1.03, 11.3], [-11.95, -0.31, 11.77], [-8.96, -2.64, 12.23], [-8.96, -4.98, 12.7], [-10.45, -4.26, 13.17], [-10.46, -0.41, 13.55], [-10.44, -2.72, 13.95], [-11.94, -2.0, 14.38], [-8.95, -4.48, 14.95], [-8.94, -0.51, 15.35], [-1.55, -0.05, 16.3], [-10.46, -2.12, 16.12], [-10.46, -4.46, 16.43], [-2.84, 2.5, 16.91], [-11.96, 0.74, 6.72], [-5.98, -1.53, 7.36], [-7.47, -0.8, 7.66], [-7.48, -3.07, 7.84], [-13.45, 0.74, 8.54], [-8.96, -4.68, 9.01], [-5.98, -0.91, 9.49], [-5.98, -3.24, 9.96], [-7.47, -2.52, 10.42], [-7.47, -4.81, 10.84], [-7.47, -1.03, 11.3], [-8.96, -0.31, 11.77], [-5.98, -2.64, 12.23], [-11.95, 1.17, 12.66], [-7.46, -4.25, 13.19], [-7.46, -0.44, 13.62], [-7.47, -2.78, 14.09], [-8.95, -2.0, 14.47], [-11.98, 1.73, 14.96], [-5.97, -0.6, 15.51], [-13.46, 0.02, 15.89], [-7.75, -2.2, 16.4], [-7.48, -4.67, 16.71], [-9.03, -3.92, 17.11], [-7.25, 2.85, 27.84], [-8.86, 2.6, 25.62], [-7.24, 2.85, 23.25], [-8.85, 2.6, 21.03], [-7.3, 2.82, 18.78], [-3.26, -1.23, 27.84], [-4.88, -1.48, 25.62], [-3.26, -1.23, 23.25], [-4.85, -1.43, 20.89], [-3.16, -1.2, 18.27], [-5.25, 0.81, 27.84], [-6.87, 0.56, 25.62], [-5.25, 0.81, 23.25], [-6.91, 0.56, 20.89], [-5.3, 0.76, 18.54], [-10.48, 2.34, 27.84], [-6.12, -4.03, 25.62], [-10.48, 2.34, 23.25], [-6.1, -3.99, 21.08], [-10.47, 2.42, 18.85], [-6.5, -1.74, 27.84], [-8.11, -1.99, 25.62], [-6.5, -1.74, 23.25], [-8.14, -1.96, 20.92], [-6.43, -1.73, 18.62], [-8.49, 0.3, 27.84], [-10.11, 0.05, 25.62], [-8.49, 0.3, 23.25], [-10.15, 0.04, 20.8], [-8.57, 0.27, 18.32], [-11.73, -0.21, 27.84], [-13.34, -0.46, 25.62], [-11.72, -0.21, 23.25], [-13.31, -0.46, 20.77], [-11.78, -0.14, 17.87], [-7.74, -4.29, 27.84], [-9.36, -4.54, 25.62], [-7.74, -4.29, 23.25], [-9.36, -4.57, 21.0], [-7.65, -4.19, 18.88], [-9.74, -2.25, 27.84], [-11.35, -2.5, 25.62], [-9.73, -2.25, 23.25], [-11.37, -2.53, 20.95], [-9.75, -2.24, 18.66], [-6.0, 5.4, 27.84], [-1.64, -0.97, 25.62], [-6.0, 5.4, 23.25], [-1.61, -0.98, 20.82], [-5.86, 5.36, 18.16], [-2.02, 1.32, 27.84], [-3.63, 1.07, 25.62], [-2.01, 1.32, 23.25], [-3.62, 1.05, 20.89], [-1.86, 1.25, 18.57], [-4.01, 3.36, 27.84], [-5.62, 3.11, 25.62], [-4.0, 3.36, 23.25], [-5.6, 3.11, 20.97], [-4.04, 3.22, 18.65]], "relaxed_positions_A": [[-8.97, 0.74, 6.72], [-2.99, -1.53, 7.36], [-4.49, -0.8, 7.66], [-10.47, 3.05, 7.84], [-10.46, 0.74, 8.54], [-11.95, 1.44, 9.01], [-2.99, -0.91, 9.49], [-8.96, 2.88, 9.96], [-4.48, -2.52, 10.42], [-10.46, 1.3, 10.84], [-4.48, -1.03, 11.3], [-5.98, -0.31, 11.77], [-8.96, 3.48, 12.23], [-8.98, 1.16, 12.69], [-10.47, 1.89, 13.15], [-4.5, -0.45, 13.69], [-4.48, -2.78, 14.08], [-5.97, -2.0, 14.54], [-8.99, 1.8, 15.12], [-3.03, -0.62, 15.52], [-10.48, 0.17, 15.86], [-4.86, -2.05, 16.66], [-10.48, 1.53, 16.87], [-6.1, -3.83, 17.33], [-5.98, 0.74, 6.72], [-5.98, 4.58, 7.36], [-1.5, -0.8, 7.66], [-7.48, 3.05, 7.84], [-7.47, 0.74, 8.54], [-8.96, 1.44, 9.01], [-5.98, 5.21, 9.49], [-5.98, 2.88, 9.96], [-7.47, 3.6, 10.42], [-7.47, 1.3, 10.84], [-7.47, 5.09, 11.3], [-2.99, -0.31, 11.77], [-5.98, 3.48, 12.23], [-5.98, 1.15, 12.68], [-7.48, 1.87, 13.16], [-1.51, -0.47, 13.65], [-7.47, 3.33, 14.07], [-3.0, -2.04, 14.51], [-5.98, 1.76, 15.08], [-6.01, 5.5, 15.45], [-7.49, 0.18, 16.02], [-7.58, 4.01, 16.47], [-7.42, 1.65, 16.91], [-9.01, 2.43, 17.33], [-2.99, 0.74, 6.72], [-11.96, -1.53, 7.36], [-13.45, -0.8, 7.66], [-4.49, 3.05, 7.84], [-4.48, 0.74, 8.54], [-5.98, 1.44, 9.01], [-11.95, -0.91, 9.49], [-2.99, 2.88, 9.96], [-4.48, 3.6, 10.42], [-4.49, 1.3, 10.84], [-13.45, -1.03, 11.3], [-5.98, 5.81, 11.77], [-11.95, -2.64, 12.23], [-2.99, 1.14, 12.71], [-4.49, 1.86, 13.17], [-13.46, -0.43, 13.6], [-4.48, 3.35, 14.03], [-5.98, 4.08, 14.46], [-3.0, 1.69, 15.0], [-11.95, -0.56, 15.37], [-4.49, 0.16, 16.08], [-4.46, 4.02, 16.28], [-4.41, 1.77, 16.8], [-5.89, 2.56, 17.23], [-8.97, -5.38, 6.72], [-8.97, -1.53, 7.36], [-10.46, -0.8, 7.66], [-10.47, -3.07, 7.84], [-1.49, 0.74, 8.54], [-2.99, 1.44, 9.01], [-8.97, -0.91, 9.49], [-8.96, -3.24, 9.96], [-10.46, -2.52, 10.42], [-1.5, 1.3, 10.84], [-10.46, -1.03, 11.3], [-11.95, -0.31, 11.77], [-8.96, -2.64, 12.23], [-8.96, -4.97, 12.69], [-10.45, -4.24, 13.15], [-10.45, -0.4, 13.59], [-10.44, -2.74, 14.0], [-11.94, -2.02, 14.42], [-8.95, -4.42, 15.01], [-8.95, -0.5, 15.42], [-1.53, 0.1, 15.97], [-10.44, -2.08, 16.21], [-10.48, -4.44, 16.57], [-2.85, 2.53, 17.09], [-11.96, 0.74, 6.72], [-5.98, -1.53, 7.36], [-7.47, -0.8, 7.66], [-7.48, -3.07, 7.84], [-13.45, 0.74, 8.54], [-8.96, -4.68, 9.01], [-5.98, -0.91, 9.49], [-5.98, -3.24, 9.96], [-7.47, -2.52, 10.42], [-7.47, -4.81, 10.84], [-7.47, -1.03, 11.3], [-8.96, -0.31, 11.77], [-5.98, -2.64, 12.23], [-11.96, 1.17, 12.67], [-7.47, -4.23, 13.16], [-7.46, -0.42, 13.67], [-7.46, -2.75, 14.09], [-8.95, -1.99, 14.5], [-11.98, 1.8, 15.07], [-5.98, -0.5, 15.46], [-13.45, 0.09, 15.86], [-7.77, -2.1, 16.68], [-7.5, -4.61, 16.73], [-9.03, -3.91, 17.21], [-7.29, 2.69, 28.02], [-8.91, 2.43, 25.8], [-7.29, 2.69, 23.43], [-8.89, 2.42, 21.24], [-7.33, 2.69, 18.97], [-3.31, -1.39, 28.02], [-4.93, -1.65, 25.8], [-3.31, -1.39, 23.43], [-4.88, -1.6, 21.15], [-3.24, -1.41, 18.73], [-5.3, 0.65, 28.02], [-6.92, 0.39, 25.8], [-5.3, 0.65, 23.43], [-6.91, 0.4, 21.09], [-5.31, 0.58, 18.61], [-10.53, 2.18, 28.02], [-6.17, -4.2, 25.8], [-10.53, 2.18, 23.43], [-6.19, -4.17, 21.26], [-10.54, 2.19, 19.05], [-6.55, -1.9, 28.02], [-8.16, -2.16, 25.8], [-6.54, -1.9, 23.43], [-8.2, -2.11, 21.14], [-6.47, -1.91, 18.94], [-8.54, 0.14, 28.02], [-10.15, -0.12, 25.8], [-8.54, 0.14, 23.43], [-10.19, -0.14, 21.01], [-8.55, 0.16, 18.47], [-11.78, -0.37, 28.02], [-13.39, -0.63, 25.8], [-11.77, -0.37, 23.43], [-13.39, -0.65, 21.03], [-11.87, -0.26, 17.9], [-7.79, -4.45, 28.02], [-9.41, -4.71, 25.8], [-7.79, -4.45, 23.43], [-9.41, -4.74, 21.16], [-7.73, -4.43, 18.98], [-9.78, -2.41, 28.02], [-11.4, -2.67, 25.8], [-9.78, -2.41, 23.43], [-11.41, -2.71, 21.12], [-9.82, -2.37, 18.81], [-6.05, 5.24, 28.02], [-1.69, -1.14, 25.8], [-6.04, 5.24, 23.43], [-1.66, -1.14, 21.09], [-5.97, 5.15, 18.59], [-2.06, 1.16, 28.02], [-3.68, 0.9, 25.8], [-2.06, 1.16, 23.43], [-3.66, 0.89, 21.07], [-1.93, 1.11, 18.71], [-4.06, 3.2, 28.02], [-5.67, 2.94, 25.8], [-4.05, 3.2, 23.43], [-5.65, 2.94, 21.18], [-4.1, 3.1, 18.84]], "largest_force_eV_per_A": 0.079}, "run_times": ["structure search with the learned potential PET-MAD and D3 (180 atoms): 285 s on 16 vCPUs (Intel Xeon).", "r²SCAN+rVV10 relaxation of a slab in our DFT code, 5 runs (60 to 180 atoms): 53 to 591 s each on 16 vCPUs (AMD EPYC).", "r²SCAN+rVV10 single point of a slab in our DFT code, 5 runs (60 to 180 atoms): 37 to 290 s each on 16 vCPUs (AMD EPYC, Intel Xeon)."]}